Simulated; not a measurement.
{"formula": "Zn2SnSe4", "space_group": "I-4", "property": "point defect", "of": {"defect": "interstitial Sn"}, "method": {"name": "HSE06 supercell at one k-point, with the atoms held where r²SCAN+rVV10 left them after a search in PBEsol, and corrected for its size", "program": "VASP 6.6.1, with our DFT code for the band gap and the permittivities, and pydefect 0.10.1 for the correction"}, "notes": ["Charges from +4 to 0 were calculated, in a supercell of 56 atoms whose images lie 11.2 Å apart. There, at one mean-value k-point, away from Γ, VASP relaxed 19 defect structures with PBEsol, and then, with r²SCAN+rVV10, the best at each charge that the defect held. A relaxation stops, often at its first step in the second functional, once it is predicted to gain under 4 meV more in the first or 8 meV in the second, and that gain is counted. One that runs out of steps may have up to 50 meV left. The size correction (after Kumagai and Oba) uses a static permittivity of 10.3 to 10.5 by axis.", "Each charge's spin was chosen at a k-point that splits degenerate levels, and in PBEsol unless another came close there, so a higher one may be the true one. Only its likeliest places were calculated, so a lower one may have been missed. Only the nearest neighbours are listed, so longer bonds may be left out.", "The remaining notes are on the crystal's structure and ground state.", "The gap in r²SCAN+rVV10 is typically 20 to 30% too narrow, by our tests.", "With spin–orbit coupling a gap in r²SCAN+rVV10 is usually too narrow, so it needn't be nearer the real one than the gap without."], "caution": "Some of these results are doubtful; see the notes after them.", "structure": {"cell": {"a": 5.586, "c": 11.244}, "sites": [["Zn", "2a", 0, 0, 0], ["Zn", "2c", 0, 0.5, 0.25], ["Sn", "2b", 0, 0, 0.5], ["Se", "8g", 0.2277, 0.2586, 0.8634]], "relaxed_in": "r²SCAN+rVV10", "starting_structure": "a calculated one from the Alexandria database"}, "values": {"host_band_gap_eV": 1.77, "stable_charges": [4, 3, 2, 0], "further_charges_may_be_stable": true, "transition_levels": [{"charges": "+4/+3", "above_valence_band_eV": 0.3, "below_conduction_band_eV": 1.47}, {"charges": "+3/+2", "above_valence_band_eV": 0.38, "below_conduction_band_eV": 1.39}, {"charges": "+2/0", "above_valence_band_eV": 1.33, "below_conduction_band_eV": 0.44}]}, "ground_state": {"method": "r²SCAN+rVV10", "program": "our DFT code", "energy_above_hull_meV_per_atom": 27, "magnetic_order": "none"}, "notes_on_the_results": {"notes": ["VASP then ran HSE06 on five of the defect's structures and on the perfect cell, with the atoms held. Those are the states that were stable in r²SCAN or might become so, and the hybrid hasn't tested any other charge. The valence-band top is the perfect cell's highest level, moved by r²SCAN's step from its k-point to the true top, and the gap of 1.8 eV is HSE06's by our DFT code. These values leave out spin–orbit coupling, which narrows the ground state's gap by 0.11 eV.", "As the Fermi level rises through the gap, the defect's charge goes from +4 to +3, then +2, then 0. (+4/+3) lies 0.30 eV above the valence-band top and 1.47 eV below the conduction-band bottom. (+3/+2) lies 0.38 eV above the valence-band top and 1.39 eV below the conduction-band bottom. (+2/0) lies 1.33 eV above the valence-band top and 0.44 eV below the conduction-band bottom. It takes more than one electron at once (negative U), and there the charge +1 lies 0.31 eV higher. No negative state was found to be stable in the gap.", "Counting from the valence-band top, the study from r²SCAN+rVV10's energies, in the same gap, has (+4/+3) at 0.19 eV; (+3/+2) at 0.35 eV; (+2/0) at 1.24 eV.", "At a charge of +2, it has 4 Se at 2.73 to 2.98 Å. At a charge of +3, with one unpaired electron and 88% of the atoms' spin on one Sn and four Se, it has 4 Se at 2.68 Å. At a charge of 0, it has 5 Se at 2.55 to 3.05 Å and 2 Zn at 3.11 Å, and one Sn atom has moved 1.8 Å away from it. At a charge of +4, it has 4 Se at 2.54 Å.", "No run was made at a negative charge, since the search stops where PBEsol shows no level of the defect's own for more electrons, so such a state isn't ruled out.", "The charge +3 is stable by only 0.04 eV, which is within this method's error, so it may not be stable at all.", "Another form of this crystal is 2 meV per atom lower, so this one may be unstable to a distortion that this supercell can't hold."], "on_the_method": {"known_error": "This sort of defect wasn't checked systematically, but donors' levels deeper than 0.1 eV were 0.3 eV from measured ones on average, and anion vacancies' 0.5 eV."}}, "run_times": {"this_property": ["Our DFT code, r²SCAN single point, 2 runs (7 atoms): 6 s (4×4×4 k-mesh) and 11 s (245 k-points) on 4 vCPUs (AMD EPYC).", "Our DFT code, r²SCAN single point with band energies, 3 runs (7 atoms): from 7 s (4×4×4 k-mesh, bands at 3 k-points) to 11 s (4×4×4 k-mesh, bands at 49 k-points) on 4 vCPUs (AMD EPYC), summing to 26 s.", "Our DFT code, HSE06 single point with band energies (7 atoms, 5×5×5 k-mesh, bands at 2 k-points): 86 s on 16 vCPUs (AMD EPYC).", "Our DFT code, r²SCAN DFPT Γ-point phonons, permittivity and Born charges with their ground state (7 atoms, 128 k-points, further k-points of its own for the field's response): 49 s on 16 vCPUs (AMD EPYC).", "pydefect, finite-size charge corrections, 22 runs: 2 to 3 s each on 4 vCPUs (AMD EPYC), summing to 48 s.", "Its runs, timed or not, include those on the perfect crystal, and the semilocal search for the defect's structures."]}}